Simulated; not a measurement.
{"formula": "BP", "crystal": "BP", "space_group": "F-43m", "property": "how much a point defect lowers the lattice thermal conductivity", "of": {"defect": "Co on B's site", "site": "4a (0, 0, 0)", "charge": 1, "unpaired_electrons": 1, "guest's_distance_from_that_site_in_r²SCAN_Å": 0.06, "masses_amu": {"Co": 58.9, "B": 10.8}, "1e20_per_cm3_as_percent_of_the_atoms": 0.12}, "series": ["Defects on B's site in BP, at a charge of +1, as scatterers of heat", "Co on B's site in BP, at each charge, as a scatterer of heat", "Co on B's site in different crystals, at a charge of +1, as a scatterer of heat"], "method": {"programs": "VASP 6.6.1 for the forces, phono3py 4.13 for three-phonon scattering and the Boltzmann equation, FourPhonon 1.3 for four-phonon scattering, and our own scripts for the sum over the three lowest branches, isotope scattering (by Tamura's formula), relaxations, force constants and T-matrix", "steps": ["The defect's spin and starting structure were taken from a separate search of ours in VASP, among several structures. By that search's energies in r²SCAN, set against HSE06's band edges, this is its stable charge for Fermi levels from 0 to 0.58 eV above the valence-band top, in a gap of 1.96 eV.", "It was relaxed in r²SCAN in supercells of 64 and 216 sites, and from r²SCAN's structure in HSE06 and in PBEsol in 64, each at that method's own lattice constants, in a uniform background charge, with its spin held. Its distances and stretching constants are given for the large supercell in r²SCAN, and for the small one in the other two. ", "In each of those, force constants were calculated for the guest and its first neighbours, and for any far-moved or spin-bearing atoms and their neighbours, by moves of ±0.02 Å, with symmetry used for equivalent atoms. In r²SCAN's small supercell that was done for the nearest 17 atoms, out to about the second neighbours, and every method takes the outer ones' part from there. HSE06 and PBEsol take the change from the small supercell to the large one from r²SCAN. Further out, to about 9 Å, the change in the force constants comes from the defect's strain and the pure crystal's third-order constants.", "Each phonon's rate of scattering is the T-matrix's, which holds to all orders for one defect in an endless crystal (after Mingo and others, 2010). It's averaged over the defect's orientations, multiplied by the concentration, and added to the phonon's other rates. A rate that is given for a frequency is a weighted mean over the phonons within about 12% of it, each scaled to it as the fourth power (or within about 20% and as the square, for the pure crystal's). So near a sharp resonance it can be far from the rate at that very frequency. Mass and bonds interfere, so their separate parts don't add up to the whole. A resonance here is a frequency at which one scattering channel's phase shift rises through an odd multiple of π/2, where that channel scatters as strongly as it can. It may be sharp or very broad, and is counted only if the shift goes on by at least 0.1π before it falls back. The shifts are found with the crystal's spectrum smoothed over about 0.2% of its highest frequency, so a resonance that needs a sharper feature of that spectrum, such as a flat band's edge, isn't counted. In 200 tests on coarser grids of frequencies and wavevectors, 96% gave the same result within 3%. In the others the lowest resonance moved by up to 60%, or was found on only one grid.", "The pure crystal was relaxed in each method, at 0 K and with no thermal expansion. HSE06's was relaxed in r²SCAN with the hybrid's change in the forces and stress added, as found in a supercell of 64 atoms.", "Its harmonic force constants come from moving each atom by ±0.02 Å, in r²SCAN in a supercell of 216 atoms. HSE06's and PBEsol's are those, plus the method's own difference from r²SCAN in 64 atoms. Each supercell has one k-point, away from Γ, and a cutoff of 420 eV. The dipoles' long-range part has VASP's Born charges in PBEsol, and the electronic permittivity in r²SCAN from our DFT code.", "Its third- and fourth-order constants were fitted to the forces in small, randomly shaken supercells, in r²SCAN and in PBEsol. HSE06 has no fit of its own. It takes r²SCAN's, with the third order multiplied by 1.04, the ratio of the two methods' cubic forces in one shaken supercell.", "The conductivity is the lattice's alone, with three-phonon, four-phonon and natural isotope scattering, and is a mean over directions unless one is named. Relaxation times were summed over a mesh of 29,791 wavevectors, except in the three lowest branches, which our own script summed over 6,000 distinct ones that crowd towards Γ. There the three- and four-phonon rates are interpolated, with the three-phonon ones near Γ calculated on meshes two and four times as fine. For longer waves than were calculated, both are taken to fall as the square of the frequency. What the full solution of the Boltzmann equation adds to the relaxation times' result was taken from a mesh of 9,261 wavevectors, and the tunnelling between branches was added."], "known_error": "This method missed our pass mark against measurements at 300 K. For 11 impurities that give few free carriers, r²SCAN's added thermal resistivity is typically off by a factor of 1.6, either way, where the mark was 1.5. The worst three are off by 2.5 to 3, and the conductivity itself typically by 22%. Of 21 pairs of their samples that differ clearly, 15 are in the right order. A twelfth impurity gave no result. It's much worse for dopants that give free carriers. For five in Si, 3C-SiC and GaN, the measured added resistivity is typically four times r²SCAN's, and can be far more, probably because the carriers' own scattering is left out. So these values aren't those of a crystal with that many free carriers. The change in the force constants is cut off beyond the nearest atoms, in every method alike. Against r²SCAN's own forces for a frozen sound wave, on ten dopants, that put the bonds' part of the scattering off by about 10% in the middle of the acoustic band, and by a typical factor of 1.5 (2.7 at worst) at the lowest frequencies tested, either way. Against published calculations of 12 defects, r²SCAN's added resistivity is within 40% for nine. For three shallow dopants it's about two to four times smaller than theirs, which we haven't explained."}, "results": {"r²SCAN": {"mean_conductivity_at_300_K_without_free_carriers_W_per_m_K": {"pure": 452, "1e17 per cm³": 441, "1e18 per cm³": 390, "1e19 per cm³": 252, "1e20 per cm³": 101, "1e21 per cm³": 28.6}, "defects_per_cm3_that_lower_it_by": {"a tenth": 6.3e+17, "half": 1.4e+19}, "with_1e20_defects_per_cm3": {"fall_at_300_K_percent": 78, "added_thermal_resistivity_at_300_K_m_K_per_kW": 7.7, "conductivity_at_300_K_with_part_of_the_scattering_W_per_m_K": {"the change of mass alone": 183, "the change of the bonds alone": 113}, "other_conductivities_W_per_m_K": {"at 200 K": {"pure": 903, "with_defects": 141}, "at 400 K": {"pure": 297, "with_defects": 81.7}, "at 600 K": {"pure": 177, "with_defects": 61.9}, "with boundaries that limit free paths to 20 nm, at 300 K": {"pure": 34.1, "with_defects": 24.3}, "with boundaries that limit free paths to 100 nm, at 300 K": {"pure": 105, "with_defects": 47.3}, "with boundaries that limit free paths to 1000 nm, at 300 K": {"pure": 272, "with_defects": 66.5}}, "below_which_half_of_the_heat_is_carried_by_relaxation_times_at_300_K": {"frequency_THz": {"pure": 5.7}, "free_path_nm": {"pure": 540}}, "mean_scattering_rates_of_phonons_at_300_K_per_ns": {"1.5 THz": {"by_the_defects": 1.8, "by_their_mass_alone": 0.09, "by_their_bonds_alone": 1.5, "in_the_pure_crystal": 2.3}, "2 THz": {"by_the_defects": 8.7, "by_their_mass_alone": 0.31, "by_their_bonds_alone": 6.3, "in_the_pure_crystal": 4.8}, "3 THz": {"by_the_defects": 420, "by_their_mass_alone": 2.1, "by_their_bonds_alone": 88, "in_the_pure_crystal": 7.2}, "4 THz": {"by_the_defects": 180, "by_their_mass_alone": 11, "by_their_bonds_alone": 550, "in_the_pure_crystal": 6.8}, "6 THz": {"by_the_defects": 220, "by_their_mass_alone": 190, "by_their_bonds_alone": 110, "in_the_pure_crystal": 15}, "8 THz": {"by_the_defects": 150, "by_their_mass_alone": 85, "by_their_bonds_alone": 150, "in_the_pure_crystal": 36}}}, "lowest_resonance": {"frequency_THz": 3.3}, "the_guest's_neighbours": [{"to": "4 P", "distance_Å": 2.1, "stretching_constant_eV_per_Å2": 13.1}], "B's_neighbours_in_the_pure_crystal": [{"to": "4 P", "distance_Å": 1.96, "stretching_constant_eV_per_Å2": 9.3}], "principal_stiffnesses_against_moving_that_atom_alone_eV_per_Å2": {"Co": [18.9, 18.9, 24.1], "B in the pure crystal": [19.9, 19.9, 19.9]}}, "HSE06": {"mean_conductivity_at_300_K_without_free_carriers_W_per_m_K": {"pure": 513, "1e17 per cm³": 501, "1e18 per cm³": 438, "1e19 per cm³": 273, "1e20 per cm³": 101, "1e21 per cm³": 27.7}, "defects_per_cm3_that_lower_it_by": {"a tenth": 5.8e+17, "half": 1.2e+19}, "with_1e20_defects_per_cm3": {"fall_at_300_K_percent": 80, "added_thermal_resistivity_at_300_K_m_K_per_kW": 7.9, "conductivity_at_300_K_with_part_of_the_scattering_W_per_m_K": {"the change of mass alone": 200, "the change of the bonds alone": 113}, "other_conductivities_W_per_m_K": {"at 200 K": {"pure": 1010, "with_defects": 139}, "at 400 K": {"pure": 339, "with_defects": 83.5}, "at 600 K": {"pure": 202, "with_defects": 64.5}, "with boundaries that limit free paths to 20 nm, at 300 K": {"pure": 35.3, "with_defects": 24.3}, "with boundaries that limit free paths to 100 nm, at 300 K": {"pure": 112, "with_defects": 47.0}, "with boundaries that limit free paths to 1000 nm, at 300 K": {"pure": 305, "with_defects": 65.6}}, "below_which_half_of_the_heat_is_carried_by_relaxation_times_at_300_K": {"frequency_THz": {"pure": 5.9}, "free_path_nm": {"pure": 550}}, "mean_scattering_rates_of_phonons_at_300_K_per_ns": {"1.5 THz": {"by_the_defects": 2.4, "by_their_mass_alone": 0.088, "by_their_bonds_alone": 2.1, "in_the_pure_crystal": 2.2}, "2 THz": {"by_the_defects": 12, "by_their_mass_alone": 0.3, "by_their_bonds_alone": 8.8, "in_the_pure_crystal": 4.2}, "3 THz": {"by_the_defects": 670, "by_their_mass_alone": 2.0, "by_their_bonds_alone": 150, "in_the_pure_crystal": 6.2}, "4 THz": {"by_the_defects": 150, "by_their_mass_alone": 10, "by_their_bonds_alone": 540, "in_the_pure_crystal": 6.6}, "6 THz": {"by_the_defects": 240, "by_their_mass_alone": 180, "by_their_bonds_alone": 130, "in_the_pure_crystal": 12}, "8 THz": {"by_the_defects": 160, "by_their_mass_alone": 84, "by_their_bonds_alone": 160, "in_the_pure_crystal": 32}}}, "lowest_resonance": {"frequency_THz": 3.2}, "the_guest's_neighbours": [{"to": "3 P", "distance_Å": 2.12, "stretching_constant_eV_per_Å2": 12.3}, {"to": "1 P", "distance_Å": 2.13, "stretching_constant_eV_per_Å2": 13.6}], "B's_neighbours_in_the_pure_crystal": [{"to": "4 P", "distance_Å": 1.96, "stretching_constant_eV_per_Å2": 10.1}], "principal_stiffnesses_against_moving_that_atom_alone_eV_per_Å2": {"Co": [17.9, 17.9, 22.8], "B in the pure crystal": [21.0, 21.0, 21.0]}}, "PBEsol": {"mean_conductivity_at_300_K_without_free_carriers_W_per_m_K": {"pure": 475, "1e17 per cm³": 465, "1e18 per cm³": 410, "1e19 per cm³": 260, "1e20 per cm³": 101, "1e21 per cm³": 28.3}, "defects_per_cm3_that_lower_it_by": {"a tenth": 6.4e+17, "half": 1.3e+19}, "with_1e20_defects_per_cm3": {"fall_at_300_K_percent": 79, "added_thermal_resistivity_at_300_K_m_K_per_kW": 7.8, "conductivity_at_300_K_with_part_of_the_scattering_W_per_m_K": {"the change of mass alone": 188, "the change of the bonds alone": 113}, "other_conductivities_W_per_m_K": {"at 200 K": {"pure": 938, "with_defects": 141}, "at 400 K": {"pure": 314, "with_defects": 82.3}, "at 600 K": {"pure": 187, "with_defects": 62.4}, "with boundaries that limit free paths to 20 nm, at 300 K": {"pure": 33.5, "with_defects": 24.0}, "with boundaries that limit free paths to 100 nm, at 300 K": {"pure": 104, "with_defects": 47.3}, "with boundaries that limit free paths to 1000 nm, at 300 K": {"pure": 280, "with_defects": 66.7}}, "below_which_half_of_the_heat_is_carried_by_relaxation_times_at_300_K": {"frequency_THz": {"pure": 5.5}, "free_path_nm": {"pure": 600}}, "mean_scattering_rates_of_phonons_at_300_K_per_ns": {"1.5 THz": {"by_the_defects": 2.8, "by_their_mass_alone": 0.1, "by_their_bonds_alone": 2.2, "in_the_pure_crystal": 2.5}, "2 THz": {"by_the_defects": 16, "by_their_mass_alone": 0.35, "by_their_bonds_alone": 9.9, "in_the_pure_crystal": 4.5}, "3 THz": {"by_the_defects": 780, "by_their_mass_alone": 2.4, "by_their_bonds_alone": 220, "in_the_pure_crystal": 5.9}, "4 THz": {"by_the_defects": 120, "by_their_mass_alone": 13, "by_their_bonds_alone": 380, "in_the_pure_crystal": 6.4}, "6 THz": {"by_the_defects": 180, "by_their_mass_alone": 170, "by_their_bonds_alone": 140, "in_the_pure_crystal": 13}, "8 THz": {"by_the_defects": 130, "by_their_mass_alone": 73, "by_their_bonds_alone": 130, "in_the_pure_crystal": 41}}}, "lowest_resonance": {"frequency_THz": 3.0}, "the_guest's_neighbours": [{"to": "3 P", "distance_Å": 2.1, "stretching_constant_eV_per_Å2": 12.8}, {"to": "1 P", "distance_Å": 2.1, "stretching_constant_eV_per_Å2": 13.6}], "B's_neighbours_in_the_pure_crystal": [{"to": "4 P", "distance_Å": 1.96, "stretching_constant_eV_per_Å2": 9.5}], "principal_stiffnesses_against_moving_that_atom_alone_eV_per_Å2": {"Co": [18.4, 18.4, 23.7], "B in the pure crystal": [19.6, 19.6, 19.6]}}}, "agreement": "At 300 K, 1e20 of these defects per cm³ lower the mean conductivity by 78% in r²SCAN, 80% in HSE06 and 79% in PBEsol. So the methods agree closely on the added resistivity, whose largest value is 1.03 times the smallest. Beside that of the B that it replaces, the guest's mean stiffness is 3% higher in r²SCAN, 7% lower in HSE06 and 3% higher in PBEsol, so they disagree on that change's sign. In every method the change of the bonds alone scatters more than that of mass. The lowest resonance is at 3.3 THz in r²SCAN, 3.2 THz in HSE06 and 3.0 THz in PBEsol.", "structure": {"host": {"cell_in_Å": {"r²SCAN": {"a": 4.532}, "HSE06": {"a": 4.516}, "PBEsol": {"a": 4.521}}, "sites_in_r²SCAN": [["B", "4a", 0.0, 0.0, 0.0], ["P", "4c", 0.25, 0.25, 0.25]], "starting_structure": "a measured one from the Crystallography Open Database"}, "the_guest's_place_in_r²SCAN_as_fractions_of_the_cell": [0.993, 0.993, 0.007], "nearby_atoms_in_r²SCAN_in_Å_from_the_guest_with_x_along_a_and_y_in_the_plane_of_a_and_b": [["Co", 0.0, 0.0, 0.0], ["P", 1.25, 1.25, 1.14], ["P", -1.21, -1.22, 1.21], ["P", -1.14, 1.25, -1.25], ["P", 1.25, -1.14, -1.25], ["B", -2.28, -2.28, -0.03], ["B", -2.24, 0.02, -2.31], ["B", 2.31, 0.02, 2.24], ["B", 0.03, -2.28, 2.28], ["B", 2.31, -2.24, -0.02], ["B", 0.02, -2.24, -2.31], ["B", -2.24, 2.31, -0.02], ["B", -2.28, 0.03, 2.28], ["B", 0.02, 2.31, 2.24], ["B", 2.33, 2.33, -0.05], ["B", 0.05, 2.33, -2.33], ["B", 2.33, 0.05, -2.33]]}, "notes": {"on all the methods": ["These values are for this defect alone, spread at random, with no clusters or precipitates. The higher concentrations may be far more than the crystal can dissolve.", "A charged defect comes with free carriers or with other defects that balance its charge, and their own scattering is left out, as is any heat that carriers conduct. For a shallow dopant, the free carriers can scatter more than the dopant does.", "Scattering by the defect's spin, or by its hopping between equivalent distortions, is left out.", "Spin–orbit coupling is left out.", "In r²SCAN, the added resistivity at 1e20 per cm³ changes by 0.6% without the finest mesh of wavevectors, by relaxation times, and by 3.4% if the second neighbours' own force constants come from the strain alone.", "The pure crystal's own force constants and scattering rates were calculated once beforehand, in 77 core-hours, which the runs below leave out.", "VASP prints its BRMIX warning once in a charged cell's first, rough run, since that starts from neutral atoms' density. That one is harmless."]}, "run_times": ["r²SCAN relaxation in VASP, 2 runs (64 to 216 atoms): 310 to 1,347 s each on 32 vCPUs (AMD EPYC).", "r²SCAN relaxation in VASP, 2 runs (64 atoms): 71 to 220 s each on 16 vCPUs (AMD EPYC, Intel Xeon).", "r²SCAN force constants in VASP (64 atoms): 1,616 s on 16 vCPUs (AMD EPYC).", "the change in the force constants, and the supercell's stability, 4 runs: 1 to 2 s each on 4 vCPUs (AMD EPYC).", "r²SCAN force constants in VASP, 3 runs (216 atoms): 1,400 to 1,649 s each on 32 vCPUs (AMD EPYC).", "the T-matrix, and the Boltzmann equation in phono3py, 3 runs: 295 to 445 s each on 16 vCPUs (Intel Xeon).", "the scattering's phase shifts, for any resonances, 3 runs: 78 to 82 s each on 16 vCPUs (AMD EPYC, Intel Xeon).", "HSE06 relaxation in VASP (64 atoms): 1,565 s on 16 vCPUs (Intel Xeon).", "HSE06 single point, with the orbitals' phases, in VASP (64 atoms): 871 s on 16 vCPUs (Intel Xeon).", "HSE06 force constants in VASP (64 atoms): 6,959 s on 16 vCPUs (Intel Xeon).", "PBEsol relaxation in VASP (64 atoms): 82 s on 16 vCPUs (AMD EPYC).", "PBEsol force constants in VASP (64 atoms): 458 s on 16 vCPUs (AMD EPYC)."]}